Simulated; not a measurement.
{"formula": "Ni3Pt", "space_group": "I4/mmm", "property": "relaxed structure and formation energy", "method": {"name": "r²SCAN", "program": "dft", "known_error": "On magnetic metals in our tests, it missed measured formation enthalpies by 0.08 eV per atom and volumes by 2% on average. Its competing phases and elements may have used one too. Put on one zero, their energies agreed within 0.13 meV per atom in nine of ten, but about one magnetic run in fifty ended in another state."}, "notes": ["A learned potential took the relaxation's first steps, and DFT finished it. No distortion of lower symmetry was looked for, except any that an order of spins or orbitals brings, so the crystal may be unstable against one.", "The values with spin–orbit coupling rest on a further run, with no atom moved and the spins started along c. All the others leave it out.", "The hull is built from a list of measured and predicted phases of these elements, in the same method. Most of those were relaxed by a learned potential and then loosely by DFT, which in a few left the potential's cell as it was.", "In our tests the cohesive energies of 22 transition metals missed by 0.4 eV per atom on average, and a compound carries its elements' errors in proportion.", "The states at the Fermi level are averaged over about 0.1 eV.", "A label such as Ni1 counts that element's sites, in the structure's order.", "The formation energy is relative to ferromagnetic fcc Ni and fcc Pt.", "r²SCAN can give a metal moments that are too large, or that the real one lacks, and can choose the wrong order."], "structure": {"cell": {"a": 3.627, "c": 14.441}, "sites": [["Ni", "4c", 0, 0.5, 0], ["Ni", "4d", 0, 0.5, 0.25], ["Ni", "4e", 0, 0, 0.1249], ["Pt", "4e", 0, 0, 0.3748]], "relaxed_in": "r²SCAN", "before_relaxation": {"source": "a calculated one from the Alexandria database", "space_group": "I4/mmm", "cell": {"a": 3.659, "c": 14.609}, "sites": [["Ni", "4c", 0, 0.5, 0], ["Ni", "4d", 0, 0.5, 0.25], ["Ni", "4e", 0, 0, 0.1249], ["Pt", "4e", 0, 0, 0.3749]]}}, "values": {"formation_energy_eV_per_atom": -0.091, "energy_above_hull_meV_per_atom": 0, "cohesive_energy_eV_per_atom": 5.0, "band_gap_eV": 0.0, "states_at_fermi_level_per_eV_per_atom": 1.24, "unenhanced_sommerfeld_coefficient_mJ_per_K2_per_mol_of_atoms": 2.91, "density_g_per_cm3": 12.98, "volume_Å3_per_atom": 11.87, "magnetic_order": "ferromagnetic", "kind_of_order_is_decided_in_this_method": true, "net_moment_μB_per_formula_unit": 2.78, "formation_energy_with_spin_orbit_eV_per_atom": -0.089, "band_gap_with_spin_orbit_eV": 0.0, "states_at_fermi_level_with_spin_orbit_per_eV_per_atom": 1.26, "dimensions_of_bonding": 3, "is_polar": false, "nearest_neighbours_Å": {"Ni–Ni": 2.56, "Ni–Pt": 2.56}, "neighbours": {"Ni1": "8 Ni at 2.56 Å and 4 Pt at 2.56 Å [cuboctahedron]", "Ni2": "4 Pt at 2.56 Å and 8 Ni at 2.56 Å [cuboctahedron]", "Ni3": "8 Ni at 2.56 Å and 4 Pt at 2.56 Å [cuboctahedron]", "Pt": "12 Ni at 2.56 Å [cuboctahedron]"}, "shortest_distances_of_other_pairs_Å": {"Pt–Pt": 3.62}, "lowest_mixture_of_other_formulas": [{"formula": "Ni4Pt", "space_group": "I4/m", "share_of_atoms": 0.5, "formation_energy_eV_per_atom": -0.066, "structure_is_from": "Alexandria"}, {"formula": "Ni7Pt3", "space_group": "C2/m", "share_of_atoms": 0.5, "formation_energy_eV_per_atom": -0.093, "structure_is_from": "Alexandria"}], "energy_above_that_mixture_meV_per_atom": -12}, "measured": ["Measured on Ni0.75Pt0.25 (alloy): saturation moment per atom 0.44 μB."], "notes_on_the_results": {"notes": ["Another structure of this formula, one from the Materials Project in space group Pm-3m, lies 2 meV per atom above the crystal, which counts as a tie, and has nearly the same volume."]}, "run_times": {"relaxation_and_ground_state": ["The learned potential PET-OMat, first guess at the structure, which DFT may not use (8 atoms): 9 s on 4 vCPUs (AMD EPYC).", "r²SCAN single point, 4 runs (8 atoms): from 8 s (100 k-points, spin-polarised) to 20 s (1,125 k-points, spin-polarised) on 4 vCPUs (AMD EPYC), summing to 49 s.", "r²SCAN single point, 12 runs (16 atoms, spin-polarised): from 11 s to 30 s (both of those: 256 k-points, light settings) on 16 vCPUs (AMD EPYC), summing to 3.9 min.", "r²SCAN relaxation, 4 runs (spin-polarised, 5 steps): from 6 s (8 atoms, 400 k-points) to 48 s (16 atoms, 480 k-points) on 16 vCPUs (AMD EPYC), summing to 1.9 min.", "r²SCAN single point, 7 runs (8 atoms, 512 k-points, spin-polarised, light settings): 37 s to 5.6 min each on 4 vCPUs (AMD EPYC), summing to 21 min.", "r²SCAN single point, 5 runs (spin-polarised, light settings): from 52 s (16 atoms, 256 k-points) to 2.4 min (8 atoms, 512 k-points) on 16 vCPUs (AMD EPYC), summing to 7.2 min.", "r²SCAN single point, with its SCF unconverged (8 atoms, 512 k-points, spin-polarised, light settings): 8.0 min on 4 vCPUs (AMD EPYC).", "r²SCAN single point with band energies (8 atoms, 1,125 k-points, bands at 223 k-points, spin-polarised): 15 s on 16 vCPUs (AMD EPYC).", "r²SCAN single point with density of states (8 atoms, 243 k-points, 1,944-point k-mesh for the density of states, spin-polarised): 9 s on 16 vCPUs (AMD EPYC).", "r²SCAN+SOC single point with density of states (8 atoms, 243 k-points, 1,944-point k-mesh for the density of states): 79 s on 16 vCPUs (AMD EPYC).", "Together these used 5.9 vCPU-hours."]}}